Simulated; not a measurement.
{"formula": "Rb2SmYTe4", "space_group": "P2/m", "property": "band gap", "method": {"name": "HSE06, without phonons or spin–orbit coupling, but for the values that name the coupling", "program": "our DFT code", "known_error": "In our tests on six semiconductors with 4f electrons in the core, HSE06's gap was narrower than the measured one, mostly an edge of absorption, by 0.35 eV on average and by up to 0.6."}, "notes": ["Real 4f levels can lie within the gap, and absorb light below it.", "Coordinates of k are in the reciprocal axes of the conventional cell.", "The remaining notes are on the crystal's structure and ground state.", "Sm is calculated as trivalent, with its 4f electrons held in the core, so their moment and levels are left out. Its PAW file is pslibrary's, regenerated with an added f projector that was set by agreement with VASP.", "Sm's empty 4f level may really lie below the conduction band, and narrow the gap.", "The ground state's values with spin–orbit coupling are our DFT code's without it, plus the changes that VASP finds in r²SCAN, since our DFT code can't add it with our PAW files that hold 4f electrons in the core."], "caution": "The crystal's structure or ground state is in some doubt; see the notes after the results.", "structure": {"cell": {"a": 7.833, "b": 4.522, "c": 8.835, "beta": 107.19}, "sites": [["Rb", "1a", 0, 0, 0], ["Rb", "1e", 0.5, 0.5, 0], ["Sm", "1f", 0, 0.5, 0.5], ["Y", "1g", 0.5, 0, 0.5], ["Te", "2m", 0.2386, 0, 0.7048], ["Te", "2n", 0.2693, 0.5, 0.2971]], "relaxed_in": "r²SCAN+rVV10", "starting_structure": "a calculated one from the Alexandria database"}, "values": {"band_gap_eV": 1.94, "gap_type": "direct", "valence_top_at": "Γ", "conduction_bottom_at": "Γ", "least_direct_gap_eV": 1.94, "band_gap_with_spin_orbit_eV": 1.64, "least_direct_gap_with_spin_orbit_eV": 1.64}, "ground_state": {"method": "r²SCAN+rVV10", "program": "our DFT code", "energy_above_hull_meV_per_atom": 1, "band_gap_eV": 1.57, "band_gap_with_spin_orbit_eV": 1.27, "magnetic_order_without_4f_moments": "none"}, "notes_on_the_results": {"notes": ["The conduction bands are as low at the zone-boundary point k = (0.5, 0.5, −0.5), to within 0.01 eV.", "The gap with spin–orbit coupling is HSE06's, less the 0.30 eV that the coupling takes from the gap in VASP's r²SCAN on this structure. That is only an estimate, and may be too wide, since VASP's band edges weren't searched for. The least direct gap with it is estimated in the same way. The coupling can't be added in our DFT code, since our PAW files with 4f electrons in the core are only scalar-relativistic.", "The remaining notes are on the crystal's structure and ground state.", "The ground state's band edges weren't searched for again with spin–orbit coupling, so its gap with that may be too wide."]}, "run_times": {"this_property": ["Our DFT code, HSE06 single point with band energies (8 atoms, 45 k-points, bands at 4 k-points): 3.8 min on 16 vCPUs (Intel Xeon)."]}}